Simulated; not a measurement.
{"film": "amorphous Ga₂O₃", "defect": "an oxygen vacancy", "series": "Oxygen vacancies in amorphous Ga₂O₃, from site to site", "method": "Plane-wave PAW DFT in our DFT code, at the one k-point (¼, ¼, ¼) and at the film's own fixed lattice. r²SCAN found the structures, with the middle of a smooth cutoff at 330 eV in the searches and then at 540 eV. HSE06, DD-PBE0 and HISS are single points at those structures, at 510 eV. DD-PBE0 has 1/ε∞ = 0.307 of exact exchange, by the film's calculated ε∞, and HISS is a double range-separated hybrid. An even number of electrons was relaxed without spin, and then tested for a lower magnetic state in r²SCAN, but in the hybrids only at saddles with a narrow gap. \"HSE06, relaxed\" is no single point, but has each structure converged again in HSE06. At each charge DFT relaxed starting structures about the site, and for a full shell that stayed there a learned potential proposed more. The lowest form at the site was taken, which needn't be the lowest in the cell. Where hops were searched, it then settled, step by step, into any lower minimum that it reaches with its electrons kept, either over less than 0.2 eV or, if that minimum is no hop away, by a way no higher than its lowest hop. Values are for the settled form unless they say otherwise. A vacancy lies at that O site of the perfect film which is left over when all O are matched to those by the least movement, so it can move while trapped electrons stay on some of the same metals. An ionised one often settles at another site, and its main level then includes that move. Annealing, which wasn't done, would let an ionised one find lower sites and the glass close up further about it, and so raise its levels. A formation energy has the Fermi level at the conduction edge, counts O from ½O₂ and H from ½H₂ at rest, and has Kumagai and Oba's correction for a charge's images. A level (q/q′) is the Fermi level at which those charges tie. Levels are counted from the same method's conduction edge in the perfect cell, with its atoms at rest, so a negative one is in the gap and a positive one in the band. That edge is at Γ, from a 2×2×2 mesh. Electrons that spread over more than a quarter of the atoms are the band's, and give no value. Atoms' shares and charges, lengths and harmonic wavenumbers are r²SCAN's. A free energy adds the ideal gas and three modes for each atom that comes or goes, and no other change in the film's vibrations or edges. To see whether the glass itself had relaxed, each full shell's form was undone, with any missing O put back in the best of up to 25 holes. A form one hop away wasn't, and may include such a gain. It's the end of one of the lowest few hops, and others may end lower. In, Ga and Zn count as bonded to O within 2.65, 2.35 and 2.5 Å, and to H within 2.45, 2.2 and 2.25. A bond to O is broken or made if it passes that by 0.15 Å on both sides. Coordinates are in Å from the O, the vacant site, the H or the middle of two H.", "film's_making": "The film is modelled by 8 cubic, periodic and stoichiometric cells of 180 atoms, with no surface and no hydrogen of their own. A learned potential cooled each from a melt, at 10 K/ps from 1,900 to 700 K, at no pressure. r²SCAN relaxed the cells to zero pressure, though a cube keeps a shear stress of about 1 GPa, and aged them: it put a vacancy (neutral, and +2) or a proton at each O, or a hydride beside each metal atom, relaxed, undid that and relaxed again, and kept any form that was over 0.04 eV lower with no O–O or metal–metal bond. A wider search can still find lower ones. A sputtered or ALD film isn't made so, and its structure may differ.", "known_errors": "At 34 sites r²SCAN's search was repeated with twice the effort and another seed. Of their 60 forms, 49 kept their energy within 0.05 eV. Seven came out lower, by up to 0.4 eV (about 30% of r²SCAN's gap), and four higher, by up to 0.75. Forms in five compositions were relaxed again in cells eight times as large, in r²SCAN at the lower cutoff and with no new search. Some bare vacancies then gave their electrons to the band, and fell by 0.4 to 1.5 eV (30% of r²SCAN's gap or more), so the small cell can hold forms that a film wouldn't. They were all three neutral ones whose filled level lay within 0.3 eV of the conduction edge, three of 13 from there to 0.7, and seven of nine at +1 within 0.6, but none of 13 deeper forms. With electrons kept at the defect, 39 levels moved by 0.05 eV (root mean square; 4% of that gap), and 81 formation energies by 0.06, but 20 others, in which more than five atoms move over 0.5 Å, by 0.18 (15%). At the same structures, 16 r²SCAN levels differed in VASP by 0.04 eV, and 40 formation energies by 0.07 (root mean squares; 3 and 5% of the gap). From each method's conduction edge, 29 levels lay on average 0.57 eV higher in r²SCAN than in the RPA with G₀W₀'s edge, and 0.40 higher in HSE06 (19 and 14% of G₀W₀'s gap). DD-PBE0's and HISS's differed from the RPA's by 2 and 5% of it (root mean squares), though their gaps are 17% wider. Where the ionised vacancy barely stays at its site, how far it settles depends on the search. ", "lab_check": "We found no measured thermodynamic level or formation energy of this defect in an amorphous film, so those and their trends with composition are unchecked. In crystalline ZnO, each method makes the vacancy deep, with no stable +1 charge, as is observed. Its filled level's depth there was 32% (1.0 eV) less than its absorption peak's energy in HSE06, which misses our bar of 0.8 eV, and 9 to 11% less in DD-PBE0 and HISS. With no bar set, 53 neutral vacancies' filled levels in amorphous InGaZnO₄ were compared with the mean optical depths of states in two sorts of transistor, which were put down to vacancies only by comparison with DFT. On average HSE06's were 17 and 31% too shallow, DD-PBE0's 36 and 13% too deep, and HISS's within 15%. HSE06's gap of amorphous InGaZnO₄ is 21% under measured ones, and DD-PBE0's and HISS's are 8 to 9% over.", "cell": {"atoms": "Ga72 O108", "side_Å": 12.87, "film's_density_g/cm³": 5.26}, "site": "cell 5, site 165 (Ga3), an O that was chosen at random, apart from its cell's others", "that_O_in_the_perfect_film": {"its_metals_(and_how_many_O_each_has)": "Ga at 1.88 Å (5 O), Ga at 1.88 Å (5 O), Ga at 1.93 Å (5 O)", "Bader_charge_e": -1.31, "electron's_potential_energy_over_the_mean_at_O_eV": 0.59, "atoms_within_3.5_Å_xyz": "O 0.00 0.00 0.00; Ga 0.58 -0.94 1.52; Ga -1.87 0.07 -0.09; Ga 0.87 -0.39 -1.68; O -1.92 -1.66 0.65; O 2.50 0.23 -0.96; O -0.16 -2.03 -1.77; O -0.49 0.39 2.63; O -1.94 1.85 -0.75; O 0.89 -2.65 0.58; O 0.10 1.03 -2.70; O 2.38 -0.49 1.67; Ga -0.86 -3.00 -0.24; Ga -0.60 2.58 -1.82; O -2.74 -0.39 -1.70; Ga 3.07 1.01 0.68; O -3.06 0.89 1.18"}, "cell's_gap_eV": {"r²SCAN": 2.28, "HSE06": 3.43, "DD-PBE0": 4.73, "HISS": 4.48, "HSE06, relaxed": 3.5}, "calculated_static_permittivity_in_the_correction": 11.1, "charges": [{"charge": "+2", "starting_structures": "26, of which 2 went to another place or bonding", "film's_change": {"furthest_move": "O by 0.89 Å", "move_over_0.5_Å": "1 O", "bonds_made": "2 Ga–O"}, "atoms_within_3.5_Å_xyz": "Ga -2.14 0.11 -0.05; Ga 0.59 -1.11 1.74; O -1.33 1.73 -0.12; Ga 0.93 -0.39 -1.99; O -1.60 -1.42 0.79; O -0.15 -1.84 -1.58; O 2.26 0.32 -0.96; O -0.41 0.34 2.57; O 0.84 -2.68 0.70; O 2.35 -0.57 1.59; O 0.05 1.08 -2.70; Ga -0.54 2.54 -1.60; Ga -0.88 -2.99 -0.18; Ga 2.99 1.02 0.70; O -2.79 -0.25 -1.72", "formation_energy_eV": {"r²SCAN": 4.75, "HSE06": 5.03, "DD-PBE0": 6.18, "HISS": 6.13, "HSE06, relaxed": 5.1}, "of_which_the_images'_correction_in_r²SCAN_eV": 0.51, "a_lower_form_one_hop_away": {"hop": "the vacancy moves", "barrier_in_r²SCAN_eV": 0.68, "formation_energy_eV": {"r²SCAN": 4.39, "HSE06": 4.65, "DD-PBE0": 5.77, "HISS": 5.6, "HSE06, relaxed": 4.71}}}, {"charge": "+1", "starting_structures": "6, of which 6 gave electrons to the conduction band", "no_form": "r²SCAN found none here, and the hybrids weren't tried."}, {"charge": "0", "starting_structures": "34, of which 3 gave electrons to the conduction band", "trapped_electrons": {"of_the_highest_filled_level": "Ga with 4 O has 25% (and gains 0.78 e), Ga with 4 O has 15% (and gains 0.39 e)", "closest_of_those_metals": "Ga–Ga at 2.64 Å, against 3.10 in the perfect film"}, "film's_change": {"furthest_move": "O by 0.79 Å", "move_over_0.5_Å": "1 O"}, "atoms_within_3.5_Å_xyz": "Ga -1.67 0.02 0.10; Ga 0.49 -0.93 1.30; Ga 0.91 -0.47 -1.87; O -1.39 1.85 -0.19; O 2.36 0.26 -0.97; O -0.16 -1.99 -1.76; O -0.68 0.57 2.66; O 2.30 -0.51 1.59; O 0.10 1.03 -2.67; O -2.23 -1.78 0.41; O 0.86 -2.74 0.52; O -2.55 -0.25 -1.66; Ga -0.54 2.54 -1.65; Ga -0.91 -3.07 -0.26; Ga 3.01 1.02 0.68; O -3.19 0.81 1.05", "trapped_electrons'_Kohn–Sham_level_eV": {"r²SCAN": -1.13, "HSE06": -1.79, "DD-PBE0": -2.9, "HISS": -2.37, "HSE06, relaxed": -1.84}, "formation_energy_eV": {"r²SCAN": 4.56, "HSE06": 4.35, "DD-PBE0": 4.47, "HISS": 4.74, "HSE06, relaxed": 4.35}}], "level_(+2/0)_from_the_conduction_edge_eV": {"r²SCAN": -0.09, "HSE06": -0.34, "DD-PBE0": -0.86, "HISS": -0.69, "HSE06, relaxed": -0.37}, "that_level_with_the_lower_forms_one_hop_away_eV": {"r²SCAN": 0.09, "HSE06": -0.15, "DD-PBE0": -0.65, "HISS": -0.43, "HSE06, relaxed": -0.18}, "stable_charge_at_the_conduction_edge,_before_any_hop": {"r²SCAN": "0", "HSE06": "0", "DD-PBE0": "0", "HISS": "0", "HSE06, relaxed": "0"}, "those_methods_agree_on_it": true, "notes": ["In r²SCAN, the other charge is the stable one after that hop."], "note_on_the_runs": "A run of rough relaxations has up to four, with the time of all and the steps of the longest.", "run_times": ["rough r²SCAN relaxations of a search, in our DFT code, 23 runs (179 to 180 atoms): 56 to 413 s each on 8 vCPUs (AMD EPYC, Intel Xeon).", "relaxations with a learned potential, and not DFT, 2 runs (179 atoms): 6 to 8 s each on one shared H100.", "r²SCAN relaxation and single point, in our DFT code, 2 runs (179 atoms): 285 to 294 s each on 8 vCPUs (AMD EPYC).", "single points in HSE06, DD-PBE0, HISS, with the search for lower states, in our DFT code, 3 runs (179 to 180 atoms): 37 to 63 s each on one H200.", "HSE06 relaxation and single point, in our DFT code, 3 runs (179 to 180 atoms): 19 to 26 s each on one H200.", "rough r²SCAN relaxations of a search, in our DFT code, 3 runs (179 atoms): 359 to 1,176 s each on 4 vCPUs (AMD EPYC, Intel Xeon).", "the molecule O₂ in each method, in our DFT code (2 atoms): 46 s on one H200.", "r²SCAN force constants by finite differences, in our DFT code (180 atoms): 298 s on 8 vCPUs (Intel Xeon).", "r²SCAN relaxation and single point, in our DFT code (180 atoms): 20 s on one H200.", "single points in r²SCAN, HSE06, DD-PBE0, HISS, with the search for lower states, in our DFT code (180 atoms): 137 s on one H200.", "single points in HSE06, with the search for lower states, in our DFT code (180 atoms): 42 s on one H200."]}